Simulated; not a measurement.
{"formula": "TiO2", "space_group": "Pnma", "property": "Seebeck coefficient against doping and temperature", "of": {"carriers": "electrons"}, "method": {"name": "Boltzmann equation at a constant relaxation time, on HSE06's bands with spin–orbit coupling, as our own script fitted them to its levels and r²SCAN's", "program": "The DFT code and BoltzTraP2 26.3.1", "known_error": "In our only tests with gaps over 1 eV in r²SCAN, on three oxides and TiCoSb, whose gaps reach 2.2 eV, it fell short of all 14 measured coefficients, typically by a third. Our checks add no k-points between the lines that a note describes, so a value can occasionally be off by several times what they show, above all where many bands cross near an edge, as in a supercell."}, "notes": ["Each mass is that of one parabolic band with as many electrons and the same conductivity or Seebeck coefficient.", "The values without an axis are for grains of all orientations side by side.", "While one sign of carrier conducts, the coefficient depends on how the relaxation time changes with energy, and not on its length. The second set of values has scattering in proportion to the density of states, which in doped crystals missed measurements by more, nearly always falling short, and sometimes had the wrong sign.", "Doping only moves the Fermi level in the static crystal's bands, which is crude at 10²¹ per cm³. Phonon drag and polarons are left out, and whether the crystal can be so doped or so heated isn't calculated.", "The remaining notes are on the crystal's structure and ground state.", "A real form can lie above another if it is made at high pressure or temperature. DFT can also misrank two forms, as r²SCAN puts rutile above anatase, and hcp Co above bcc.", "The gap in r²SCAN is typically 20 to 30% too narrow, by our tests."], "caution": "Some of these results are doubtful; see the notes after them.", "structure": {"cell": {"a": 9.402, "b": 2.959, "c": 4.887}, "sites": [["Ti", "4c", 0.1365, 0.25, 0.0867], ["O", "4c", 0.2648, 0.25, 0.3785], ["O", "4c", 0.4736, 0.25, 0.7075]], "relaxed_in": "r²SCAN", "starting_structure": "a measured one from the Crystallography Open Database"}, "values": {"net_doping_per_cm3": [1e+18, 1e+19, 1e+20, 1e+21], "seebeck_coefficient_microvolt_per_K": {"300 K": [-693, -495, -298, -118], "600 K": [-780, -582, -385, -196], "900 K": [-834, -636, -438, -245]}, "seebeck_coefficient_with_scattering_by_density_of_states_microvolt_per_K": {"300 K": [-659, -461, -264, -83], "600 K": [-728, -529, -331, -139], "900 K": [-773, -575, -376, -182]}, "seebeck_coefficient_by_axis_microvolt_per_K": {"a": {"300 K": [-693, -495, -298, -120], "600 K": [-783, -584, -387, -198], "900 K": [-833, -635, -437, -243]}, "b": {"300 K": [-685, -487, -290, -109], "600 K": [-766, -567, -370, -180], "900 K": [-821, -623, -425, -233]}, "c": {"300 K": [-726, -527, -330, -143], "600 K": [-817, -619, -421, -229], "900 K": [-863, -665, -467, -271]}}, "conductivity_over_relaxation_time_1e18_per_ohm_m_s": {"300 K": [0.012, 0.12, 1.2, 11], "600 K": [0.011, 0.11, 1.1, 10], "900 K": [0.0091, 0.091, 0.91, 8.7]}, "conductivity_over_relaxation_time_by_axis_1e18_per_ohm_m_s": {"a": {"300 K": [0.011, 0.11, 1.1, 11], "600 K": [0.01, 0.1, 1.0, 10], "900 K": [0.009, 0.09, 0.9, 8.7]}, "b": {"300 K": [0.019, 0.19, 1.9, 17], "600 K": [0.016, 0.16, 1.6, 14], "900 K": [0.013, 0.13, 1.3, 12]}, "c": {"300 K": [0.0047, 0.047, 0.48, 5.7], "600 K": [0.0057, 0.057, 0.57, 6.0], "900 K": [0.0057, 0.057, 0.57, 5.8]}}, "fermi_level_above_the_conduction_band_bottom_eV": {"300 K": [-0.15, -0.09, -0.02, 0.06], "600 K": [-0.35, -0.23, -0.11, 0.03], "900 K": [-0.57, -0.39, -0.21, -0.02]}, "conductivity_mass_in_electron_masses": {"300 K": [2.4, 2.4, 2.4, 2.5], "600 K": [2.7, 2.7, 2.7, 2.8], "900 K": [3.1, 3.1, 3.1, 3.2]}, "seebeck_mass_in_electron_masses": {"300 K": [4.7, 4.7, 4.7, 4.4], "600 K": [4.6, 4.6, 4.6, 4.6], "900 K": [4.7, 4.7, 4.7, 4.7]}, "highest_power_factor_over_relaxation_time_1e10_W_per_m_K2_s": {"300 K": 16, "600 K": 39, "900 K": 52}, "doping_at_that_power_factor_per_cm3": {"300 K": 7e+20, "600 K": 1e+21, "900 K": 1e+21}, "seebeck_coefficient_at_that_power_factor_microvolt_per_K": {"300 K": -148, "600 K": -196, "900 K": -245}, "gap_of_these_bands_eV": 4.14}, "ground_state": {"method": "r²SCAN", "program": "dft", "energy_above_hull_meV_per_atom": 57, "magnetic_order": "none"}, "notes_on_the_results": {"notes": ["The bands are r²SCAN's, corrected by a fit to HSE06's own levels at 50 k-points. Near the edges the fit misses a point that is left out of it by about 4 meV, on average.", "The bands have a gap of 4.14 eV, against a gap of 2.96 eV in r²SCAN with spin–orbit coupling.", "Within 0.3 eV of their bottom, the conduction bands have minima at a point near k = (0, 0.27, 0.03) (2 valleys), at a point near k = (0, 0.16, 0) (2 valleys, 0.19 eV higher) and at Γ (one valley, 0.27 eV higher). Here k is in the reciprocal axes of the conventional cell. Valleys with a barrier of under 15 meV between them count as one. Where two bands cross, the interpolation can make the crossing look like a valley.", "The sums count the calculated bands' states within 1.2 eV of the band edges, with BoltzTraP2's limit on the Fermi function's argument (fd._FD_XMAX) set to 60. For the second set, our script finds the mean squared velocity at each energy in bins of 0.005 meV, on up to eight randomly shifted k-meshes.", "BoltzTraP2 interpolated the bands from 560 k-points that symmetry leaves distinct, and misses further points near the edges by about 1 meV. The crystal's lattice planes lie up to 9.4 Å apart, so each k-point near a band edge was put on a line of 12 across the zone, at right angles to those planes. As a check, the sums were repeated with lines of half as many, and with a Fourier series that is smoother from one line to the next, each time with other random shifts. That changes the given tables of Seebeck coefficients and conductivities by 5% or less, with a coefficient's size taken as at least 86 μV/K and at most 500.", "The highest power factor is sought among the dopings of 10¹⁷ to 10²¹ per cm³ that give the coefficient the carriers' own sign, and leave the Fermi level within 0.5 eV of the gap. At 600 and 900 K it is still rising at one of those limits.", "The remaining notes are on the crystal's structure and ground state.", "The crystal lies 57 meV per atom above another structure of this formula, a measured one (COD 7206075) in space group I4_1/amd."]}, "run_times": {"this_property": ["r²SCAN+SOC single point with band energies, 5 runs (12 atoms, 64 k-points): from 9 s (bands at 12 k-points) to 16 s (bands at 81 k-points) on 16 vCPUs (AMD EPYC), summing to 61 s.", "Gaussian-process model of a hybrid's correction to the bands, 3 runs: 2 to 3 s each on 4 vCPUs (AMD EPYC), summing to 7 s.", "HSE06+SOC single point with band energies, 2 runs (12 atoms, 30 k-points, light settings): 48 s (bands at 17 k-points) and 58 s (bands at 21 k-points) on 16 vCPUs (AMD EPYC).", "r²SCAN+SOC single point with band energies, 3 runs (12 atoms, 64 k-points): from 18 s (bands at 118 k-points) to 27 s (bands at 119 k-points) on 16 vCPUs (Intel Xeon), summing to 65 s.", "BoltzTraP2, band interpolation and Boltzmann transport, 3 runs (12 atoms, 15 bands): from 37 s (291 irreducible k-points) to 40 s (560 irreducible k-points) on 4 vCPUs (AMD EPYC), summing to 1.9 min.", "BoltzTraP2, band interpolation and search for valleys (12 atoms, 15 bands, 211 irreducible k-points): 4 s on 4 vCPUs (AMD EPYC).", "Together these used 70 vCPU-minutes."]}}